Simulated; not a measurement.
{"molecule": "TiF3Cl", "what": "The cross section and rate for the ionisation of chlorotrifluorotitanium by electrons, with its polarisability, in the gas", "formula": "ClF3Ti", "about": "Each species is calculated as one molecule in vacuum, in its lowest form found. Molecules are chosen to fill series, and some have never been made.", "series": ["The ions of MF3Cl, in the gas", "The ions of TiClX3, in the gas", "The ions of TiF3X, in the gas", "The ions of TiFₙCl, in the gas", "The ions of TiF₄₋ₙClₙ, in the gas"], "method": {"structure": "The lowest form found of the neutral, a singlet, from starts that the learned potential OrbMol-v2 proposed. It was relaxed in ωB97X-D3(BJ), in PySCF.", "cross_section": "The binary-encounter-Bethe (BEB) model of Kim and Rudd (Phys. Rev. A 50, 3954), a formula with no fitted constant, on the binding and kinetic energies of Hartree–Fock orbitals from PySCF 2.15.1. Those are in def2-TZVP. The level with the largest share (95%) of the orbital that ωB97X-D3(BJ)'s ion lacks is moved to ωB97M-V's vertical ionisation energy, as is any that lies above that, and the others keep Hartree–Fock's energies, which are often too deep. The rates depend strongly on those levels, so they're rougher than the peak. It's the total over all the ions that a collision gives, but leaves out excitation followed by autoionisation. Orbitals of like energies are listed together. Atoms beyond Ne have that basis uncontracted, and SBKJC core potentials, after Huo and Kim (Chem. Phys. Lett. 319, 576). Ionisation from those cores is left out.", "on_G₀W₀'s_levels": "The same sum, on ωB97X-D3(BJ)'s orbitals in that basis, with their binding energies from PySCF's G₀W₀ (density-fitted, by analytic continuation), and with no level moved. Each estimates a band of the photoelectron spectrum, without spin–orbit coupling, though beyond about 20 eV a real band often breaks up into satellites. Levels that DFT puts deeper than 40 eV only keep DFT's energies, and are marked so. A level's make-up is Löwdin's, in the free atoms' orbitals.", "dipole_and_polarisability": "ωB97M-V without its VV10 term, in PySCF, with all electrons in x2c-TZVPPall and diffuse functions. The polarisability is the electronic part alone, from the dipole in small static fields."}, "checks_against_measurements": ["On 1 measured peak cross section of a transition metal's compound, BEB on Hartree–Fock's levels is off by 0.30 Å² (2.0%), but that is too few to judge. BEB on G₀W₀'s levels is off by 9.7%.", "The rates, and the cross sections away from the peak, aren't checked.", "On 23 measured first photoelectron bands of transition metals' compounds (mostly closed shells), G₀W₀ is off by a mean of 0.25 eV (2.6%) and at most 0.7 eV, which passes the limit of 5% that was set beforehand. Their deeper levels aren't checked.", "On 16 measured polarisabilities (of hydrides, halides, three metallocenes and OsO4), ωB97M-V is off by a mean of 0.31 Å³ (3.6%), which passes the limit of 6% that was set beforehand, as do its trends. It had no case like this one, so this counts as unchecked."], "vertical_ionisation_energy_eV": {"ωB97M-V": 12.71, "PBE0-D3(BJ)": 12.66, "r²SCAN-D4": 12.56, "B2GP-PLYP-D3(BJ)": 12.66, "CCSD(T)": 12.71}, "Hartree–Fock_orbitals_[binding_eV,kinetic_eV,electrons]": [[13.7, 25.1, 4, "moved to the ionisation energy"], [15.2, 30.4, 2], [18.2, 84.0, 6], [19.0, 80.4, 6], [19.6, 84.5, 6], [30.2, 16.2, 2], [43.0, 108.1, 6], [56.1, 66.4, 6], [86.3, 37.8, 2], [716.3, 1013.4, 6]], "BEB_cross_section_Å²": {"15 eV": 0.389, "20 eV": 1.54, "30 eV": 4.18, "50 eV": 6.8, "70 eV": 7.8, "100 eV": 8.16, "200 eV": 7.24, "500 eV": 4.67, "1000 eV": 2.95}, "its_peak": {"eV": 102, "Å²": 8.16}, "BEB_rate_coefficient_for_Maxwellian_electrons_m³_per_s": {"kT = 2 eV": {"value": 5.2e-17, "with_the_methods'_highest_and_lowest_ionisation_energies": [5.2e-17, 5.6e-17]}, "kT = 3 eV": {"value": 6.4e-16, "with_the_methods'_highest_and_lowest_ionisation_energies": [6.4e-16, 6.7e-16]}, "kT = 5 eV": {"value": 5.8e-15, "with_the_methods'_highest_and_lowest_ionisation_energies": [5.8e-15, 6e-15]}, "kT = 10 eV": {"value": 4e-14, "with_the_methods'_highest_and_lowest_ionisation_energies": [4e-14, 4.1e-14]}}, "on_G₀W₀'s_levels": {"G₀W₀_levels_[binding_eV,kinetic_eV,electrons,make-up]": [[12.9, 27.8, 4, "90% Cl 3p"], [14.0, 32.9, 2, "83% Cl 3p"], [15.7, 85.7, 6, "98% F 2p"], [16.2, 82.3, 2, "94% F 2p"], [16.6, 82.6, 6, "85% F 2p"], [17.0, 86.8, 4, "81% F 2p"], [25.1, 16.5, 2, "91% Cl 3s"], [36.8, 109.9, 6, "90% F 2s"], [48.0, 65.1, 6, "95% Ti 3p", "DFT's"], [73.1, 37.0, 2, "98% Ti 3s", "DFT's"], [674.6, 1012.9, 6, "100% F 1s", "DFT's"]], "BEB_cross_section_Å²": {"15 eV": 0.391, "20 eV": 2.14, "30 eV": 5.19, "50 eV": 8.13, "70 eV": 9.23, "100 eV": 9.59, "200 eV": 8.41, "500 eV": 5.38, "1000 eV": 3.39}, "its_peak": {"eV": 98, "Å²": 9.59}, "BEB_rate_coefficient_for_Maxwellian_electrons_m³_per_s": {"kT = 2 eV": 5.9e-17, "kT = 3 eV": 7.8e-16, "kT = 5 eV": 7.3e-15, "kT = 10 eV": 4.9e-14}, "agreement": "Its first level, at 12.86 eV, is 1% above ωB97M-V's vertical ionisation energy without its spin–orbit shift. Its peak is 17% above that on Hartree–Fock's levels, and its rate at kT = 3 eV is 22% above theirs."}, "in_ωB97M-V": {"dipole_moment_D": 0.13, "mean_polarisability_Å³": 7.1}, "atoms_in_ωB97X-D3(BJ)_Å": "Ti 0.000 0.000 0.000; F 1.276 -0.947 -0.709; F 0.534 1.648 0.150; F -0.367 -0.625 1.581; Cl -1.772 -0.089 -1.258", "run_times": ["ωB97X-D3(BJ) relaxations of a neutral species, with its vibrations, and its single points in four functionals and with spin–orbit coupling, and its ions at that structure, its Hartree–Fock orbitals and its dipole in small fields, in PySCF (5 atoms): 313 s on 4 vCPUs (AMD EPYC).", "ωB97X-D3(BJ) single points of a neutral and its cation, with the neutral's Hartree–Fock orbitals and G0W0 levels, in PySCF (5 atoms): 72 s on 4 vCPUs (Intel Xeon)."]}